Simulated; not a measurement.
{"material": "amorphous Si₉₂Ge₈ oxide", "nominal_atomic_percent": {"Ge": 2.67, "O": 66.67, "Si": 30.67}, "how_its_cells_were_made": "The learned potential PET-MAD-S 1.6 cooled 6 melts of about 100 atoms (starting temperature 4200 to 4500 K) at 93 to 99 K/ps, with its pressure corrected to DFT's, to 45% of their starting temperature, and then to 300 K in a few ps. VASP, in r²SCAN+rVV10 without spin, then relaxed each glass's atoms and volume at 0 K. Springs kept the hot anions from pairing. So fast a quench leaves more disorder than a real glass has, and the composition may really crystallise or unmix.", "cell": "Number 1 of 6. One cell's values scatter about the glass's.", "atoms_in_the_cell": {"Ge": 3, "O": 68, "Si": 31}, "structure": {"method": "A learned potential's quench, last relaxed in r²SCAN+rVV10 by our DFT code.", "cubic_cell_side_angstrom": 11.403, "positions_angstrom": {"Ge": [[0.92, 0.7, 1.38], [8.27, 1.95, 8.02], [5.99, 0.73, 0.67]], "O": [[4.07, 3.02, 4.76], [10.4, 4.11, 6.91], [8.82, 11.07, 10.56], [7.9, 11.25, 5.1], [7.77, 0.32, 8.3], [6.06, 5.91, 1.6], [4.79, 8.38, 8.65], [8.06, 5.29, 7.51], [0.98, 0.14, 3.03], [1.97, 4.65, 2.04], [9.41, 5.29, 0.19], [8.0, 9.34, 3.34], [3.22, 6.01, 3.86], [8.33, 5.17, 2.62], [8.75, 1.99, 6.35], [10.85, 4.25, 2.15], [4.92, 7.1, 6.32], [1.23, 2.38, 1.2], [3.41, 3.83, 9.4], [4.55, 8.24, 3.95], [6.59, 6.61, 4.17], [4.31, 5.66, 10.91], [0.13, 1.52, 7.42], [1.85, 8.65, 0.21], [5.9, 10.84, 3.21], [6.66, 1.96, 1.71], [6.55, 8.93, 5.49], [6.34, 1.96, 5.23], [8.47, 0.23, 2.27], [11.4, 6.98, 10.8], [4.41, 0.7, 1.38], [6.93, 3.0, 8.3], [6.69, 10.47, 0.92], [2.16, 1.5, 9.06], [1.68, 3.99, 4.69], [3.68, 9.75, 1.85], [8.46, 2.21, 3.8], [10.75, 9.43, 11.14], [2.02, 11.23, 0.36], [5.91, 4.33, 6.25], [0.59, 6.09, 3.71], [1.62, 10.25, 5.27], [6.43, 0.93, 10.42], [6.6, 9.79, 9.69], [10.06, 6.71, 6.61], [0.14, 8.81, 6.9], [4.04, 9.88, 10.66], [2.76, 3.13, 7.0], [1.67, 10.69, 7.84], [5.63, 7.85, 11.18], [1.98, 8.24, 3.27], [0.43, 4.47, 11.15], [3.5, 0.03, 3.85], [2.75, 8.46, 6.93], [10.18, 5.53, 9.08], [8.94, 2.88, 1.3], [3.79, 7.16, 1.6], [5.7, 5.19, 8.74], [1.89, 1.47, 5.17], [9.67, 2.56, 8.89], [3.37, 6.26, 8.37], [10.91, 8.23, 4.43], [0.81, 3.65, 8.67], [9.07, 9.07, 5.91], [11.29, 0.08, 9.59], [6.13, 4.12, 3.62], [11.25, 7.92, 1.84], [10.73, 0.45, 0.74]], "Si": [[6.66, 4.47, 7.68], [2.9, 9.87, 0.41], [10.94, 2.96, 7.93], [6.77, 5.48, 3.0], [10.4, 8.16, 5.97], [0.95, 0.57, 8.49], [2.31, 3.04, 8.55], [7.9, 9.64, 4.98], [1.97, 0.11, 4.32], [9.34, 4.44, 1.58], [0.76, 3.92, 1.24], [9.68, 5.44, 7.53], [5.66, 7.68, 5.0], [1.57, 9.54, 6.72], [10.7, 5.54, 10.62], [1.88, 5.13, 3.59], [3.4, 7.47, 3.13], [0.47, 7.64, 3.3], [10.4, 10.97, 10.83], [2.61, 2.89, 5.42], [5.62, 3.38, 4.97], [4.97, 6.63, 0.63], [5.26, 8.97, 10.07], [7.32, 10.49, 2.43], [3.95, 7.56, 7.55], [4.2, 5.25, 9.36], [0.28, 8.26, 0.31], [7.87, 1.46, 5.11], [7.41, 11.17, 9.78], [4.4, 11.0, 2.61], [8.19, 1.84, 2.25]]}}, "density": {"method": "The volume that VASP's r²SCAN+rVV10 gave after the learned potential's quench.", "known_error": "It was 4% from the measured density (root mean square) in 45 oxide glasses and dense films.", "g_per_cm3": 2.44}, "thermal_conductivity": {"method": "Calculated by the harmonic theory of Allen and Feldman, in r²SCAN+rVV10 without spin, by our plane-wave PAW DFT code. That relaxed the cell's atoms again at its volume, to 0.003 eV/Å, and found its force constants by perturbation theory, at 500 eV and Γ. They were interpolated to 4×4×4 wavevectors, with the long-ranged forces of the Born charges. A mode's diffusivity sums its couplings to the others by the heat flux, and we gave that sum's delta function a Gaussian's standard deviation of 1.5 meV, which is four spacings of the lower half of the modes. The modes have Bose–Einstein statistics, and the structure is frozen at every temperature. Anharmonicity, the long free paths of sound waves, any electrons' heat and a film's interfaces are left out.", "known_error": "It usually reads low, and it failed its check on films. For about 55 bulk oxide glasses at room temperature, it gave a median 0.8 of the measured value, and 0.65 to 1.1 for eight in ten. About a quarter of those were measured as diffusivities, which we multiplied by our own heat capacities. For 19 oxide and nitride films the median was 0.8 too, but that range was 0.5 to 1.6, and it predicted the changes between one laboratory's films no better than assuming none. In–Zn and In–Ga–Zn oxides read 0.45 to 0.75, and no oxide of Hf or Zr could be checked. Other temperatures are nearly unchecked, and the cold values can be much lower still, as Si₃N₄'s was at 100 K.", "at_300_k_w_per_m_k": 0.945, "along_x_y_and_z_at_300_k_w_per_m_k": [0.923, 0.987, 0.925], "by_temperature_w_per_m_k": {"100 K": 0.48, "150 K": 0.663, "200 K": 0.788, "250 K": 0.878, "300 K": 0.945, "400 K": 1.04, "500 K": 1.09, "600 K": 1.13}}, "dielectric_response": {"method": "Perturbation theory in r²SCAN+rVV10 by our DFT code, on a shifted 2×2×2 mesh, with the ions' part from the harmonic modes at Γ. One soft mode can dominate that part in a cell.", "known_error": "These weren't themselves checked against measurements. In 356 oxide cells both constants were a median 2% above those of a method in VASP, whose static constant erred by about 25% against measured oxides. That one was 1.6 to 1.8 times too high for five of nine films with much La or Zr, and only 0.4 to 0.6 of the four highest measured constants, those of Nb₂O₅, SrTa₂O₆, LaLuO₃ and a bismuth borate.", "electronic_dielectric_constant": 2.22, "static_dielectric_constant": 4.02, "mean_born_charges_e": {"Ge": 3.03, "O": -1.62, "Si": 3.26}}, "run_times": ["r²SCAN+rVV10 relaxation, perturbation theory with a field and Allen–Feldman sums in our DFT code (102 atoms): 450 s on 16 vCPUs (AMD EPYC)."]}